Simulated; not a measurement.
{"formula": "SnGeTe2", "space_group": "Pm", "property": "phonon-limited carrier mobility", "of": {"carriers": "electrons"}, "method": {"name": "An attempt at the Boltzmann equation with all phonons and electron–phonon matrix elements in PBEsol at the structure given", "program": "ABINIT 10.8.3"}, "notes": ["The remaining notes are on the crystal's structure and ground state.", "With spin–orbit coupling a gap in r²SCAN+rVV10 is usually too narrow, so it needn't be nearer the real one than the gap without."], "caution": "Some of these results are doubtful; see the notes after them.", "structure": {"cell": {"a": 4.478, "b": 4.32, "c": 6.234, "beta": 92.43}, "sites": [["Sn", "1a", 0, 0, 0], ["Ge", "1b", 0.4589, 0.5, 0.5198], ["Te", "1a", 0.0429, 0, 0.4858], ["Te", "1b", 0.5253, 0.5, 0.9706]], "relaxed_in": "r²SCAN+rVV10", "starting_structure": "an ordered model of a disordered alloy, made by putting other elements into a structure from the Materials Project or the Crystallography Open Database and relaxing it with the learned potential PET-OMat"}, "values": {"drift_mobility_300K_cm2_per_V_s": null}, "ground_state": {"method": "r²SCAN+rVV10", "program": "our DFT code", "energy_above_hull_meV_per_atom": 34, "magnetic_order": "none"}, "notes_on_the_results": {"notes": ["No value is given, since we calculate the scattering in PBEsol, in which this crystal's valence and conduction bands overlap or lie under 0.1 eV apart, or else meet once spin–orbit coupling is added.", "The remaining notes are on the crystal's structure and ground state.", "In r²SCAN+rVV10, a gap as narrow as this crystal's is often half the real one, or less."], "on_the_method": {"known_error": "It leaves out defects, dopants, polarons and two-phonon scattering, and our tests, in which ten mobilities came out 0.7 to 3.2 times those measured, had no run that failed a check, as this one did."}}, "run_times": {"this_property": ["ABINIT, PBEsol search for band valleys with its ground state (4 atoms): 1.9 min on 32 vCPUs (AMD EPYC)."]}}